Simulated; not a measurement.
{"series": "CH2CHCHCH* → CHCHCHCH* + H*, on the clean faces of conductors", "what_changes": "the face", "about": "These values are gathered from the members' own records, and the series may have further members that aren't given here. A pair of members is compared in the methods that have both. The methods disagree on it if two put it in opposite orders, each by more than any stated margin, and it's otherwise too close to tell if one is within that margin. Signs are counted likewise. A percentage is null where the mean size is within the margin. Agreement between methods doesn't show that they're right.", "quantities": [{"quantity": "the reaction's energy, in eV", "methods_and_checks": ["Plane-wave PAW DFT. rev-vdW-DF2 made the structures and vibrations, from starts that learned potentials proposed, and r²SCAN+rVV10, optB88-vdW and RPBE are single points on those structures. optB88-vdW is close kin to rev-vdW-DF2, so their agreement shows little, and RPBE has no dispersion, so it binds large fragments too weakly. A star marks what is adsorbed. Each fragment is alone in its cell on a clean face, where a film that grows is crowded and rough. Energies are electronic, with no zero-point energy unless they say so. Against 9 binding energies of H, O and small molecules on Ru, Rh and Ir, derived from measurements, the mean absolute error was 0.33 eV (29% of the mean size) in rev-vdW-DF2, 0.49 (43%) in r²SCAN+rVV10, 0.33 (29%) in optB88-vdW and 0.29 (25%) in RPBE. In rev-vdW-DF2, all of them were too strong. RPBE's error is mostly that of NH₃ and two alkanes, which it binds too weakly or not at all. In rev-vdW-DF2, 7 differences between them of over 0.2 eV (0.61 on average) were 25% off, and 100% had the right sign. So rev-vdW-DF2 missed our pass mark (0.2 eV and 25%, with differences under 50% off and 85% right in sign). Trends between faces are barely tested. No measured case had a halogen, a precursor or a large ligand, or was on Mo or a compound."], "members": [{"member": "C54-TiSi₂(111)", "note": "CH2CHCHCH* moves an atom of the slab by 0.82 Å, so it doesn't simply lie on the face as that was cut.", "rev-vdW-DF2": 0.13, "r²SCAN+rVV10": 0.14, "optB88-vdW": 0.14, "RPBE": 0.25}, {"member": "HfN(100)", "rev-vdW-DF2": 0.18, "r²SCAN+rVV10": 0.01, "optB88-vdW": 0.09, "RPBE": 0.17}, {"member": "Mo(110)", "rev-vdW-DF2": -0.62, "r²SCAN+rVV10": -0.67, "optB88-vdW": -0.59, "RPBE": -0.58}, {"member": "Ni₂Al₃(10-11)", "rev-vdW-DF2": 0.32, "r²SCAN+rVV10": 0.34, "optB88-vdW": 0.24, "RPBE": 0.3}, {"member": "Ru(0001)", "rev-vdW-DF2": -0.45, "r²SCAN+rVV10": -0.52, "optB88-vdW": -0.28, "RPBE": -0.29}, {"member": "TiN(100)", "rev-vdW-DF2": 1.08, "r²SCAN+rVV10": 0.87, "optB88-vdW": 0.97, "RPBE": 0.93}, {"member": "hexagonal MoSi₂(10-11)", "rev-vdW-DF2": -0.1, "r²SCAN+rVV10": -0.24, "optB88-vdW": -0.04, "RPBE": -0.01}, {"member": "tetragonal MoSi₂(112)", "rev-vdW-DF2": 0.34, "r²SCAN+rVV10": 0.29, "optB88-vdW": 0.33, "RPBE": 0.37}, {"member": "θ-CuAl₂(001)", "rev-vdW-DF2": 0.65, "r²SCAN+rVV10": 0.76, "optB88-vdW": 0.57, "RPBE": 0.64}], "agreement": {"margin": 0.05, "all methods but RPBE": {"on_each_member's_sign": {"agree": 7, "disagree": 0, "too_close_to_tell": 2}, "on_each_pair's_order": {"agree": 34, "disagree": 0, "too_close_to_tell": 2}}, "all methods": {"on_each_member's_sign": {"agree": 7, "disagree": 0, "too_close_to_tell": 2}, "on_each_pair's_order": {"agree": 33, "disagree": 0, "too_close_to_tell": 3}}, "r²SCAN+rVV10 against rev-vdW-DF2": {"on_each_member's_sign": {"agree": 8, "disagree": 0, "too_close_to_tell": 1}, "on_each_pair's_order": {"agree": 34, "disagree": 0, "too_close_to_tell": 2}, "mean_difference": -0.0611, "mean_absolute_difference_as_percent_of_the_mean_size": 21.4, "mean_absolute_difference_in_changes_between_members_as_percent_of_their_mean_size": 19.4}, "optB88-vdW against rev-vdW-DF2": {"on_each_member's_sign": {"agree": 8, "disagree": 0, "too_close_to_tell": 1}, "on_each_pair's_order": {"agree": 34, "disagree": 0, "too_close_to_tell": 2}, "mean_difference": -0.0111, "mean_absolute_difference_as_percent_of_the_mean_size": 16.5, "mean_absolute_difference_in_changes_between_members_as_percent_of_their_mean_size": 16.8}, "RPBE against rev-vdW-DF2": {"on_each_member's_sign": {"agree": 8, "disagree": 0, "too_close_to_tell": 1}, "on_each_pair's_order": {"agree": 33, "disagree": 0, "too_close_to_tell": 3}, "mean_difference": 0.0278, "mean_absolute_difference_as_percent_of_the_mean_size": 16.3, "mean_absolute_difference_in_changes_between_members_as_percent_of_their_mean_size": 17.1}}}, {"quantity": "the barrier, as the rise from the reactants to the highest of them, the top and the products, in eV", "methods_and_checks": ["Plane-wave PAW DFT. rev-vdW-DF2 made the structures and vibrations, from starts that learned potentials proposed, and r²SCAN+rVV10, optB88-vdW and RPBE are single points on those structures. optB88-vdW is close kin to rev-vdW-DF2, so their agreement shows little, and RPBE has no dispersion, so it binds large fragments too weakly. A star marks what is adsorbed. Each fragment is alone in its cell on a clean face, where a film that grows is crowded and rough. Energies are electronic, with no zero-point energy unless they say so. Against 15 barriers of small molecules on Ru, Rh, Ir and NiAl, derived from measurements (three are those of functionals that match molecular beams, one of them RPBE), the mean absolute error was 0.41 eV (46% of the mean size) in rev-vdW-DF2, 0.50 (55%) in r²SCAN+rVV10, 0.35 (39%) in optB88-vdW and 0.16 (18%) in RPBE. On average rev-vdW-DF2 put the 7 from the gas 0.56 eV (77%) too low, the 5 splittings on the surface 0.29 eV (31%) too low and the 3 recombinations 0.28 eV (22%) too high. In rev-vdW-DF2, 29 differences between them of over 0.2 eV (0.87 on average) were 58% off, and 86% had the right sign. So rev-vdW-DF2 missed our pass mark (0.2 eV and 25%, with differences under 50% off and 85% right in sign). RPBE met it. Trends between faces are barely tested. No measured case had a halogen, a precursor or a large ligand, or was on Mo or a silicide."], "members": [{"member": "C54-TiSi₂(111)", "note": "CH2CHCHCH* moves an atom of the slab by 0.82 Å, so it doesn't simply lie on the face as that was cut. The top moves an atom of the slab by 0.94 Å, so it doesn't simply lie on the face as that was cut.", "rev-vdW-DF2": 0.99, "r²SCAN+rVV10": 1.08, "optB88-vdW": 1.05, "RPBE": 1.14}, {"member": "HfN(100)", "rev-vdW-DF2": 1.03, "r²SCAN+rVV10": 1.05, "optB88-vdW": 1.01, "RPBE": 1.13}, {"member": "Mo(110)", "rev-vdW-DF2": 0.3, "r²SCAN+rVV10": 0.33, "optB88-vdW": 0.33, "RPBE": 0.33}, {"member": "Ni₂Al₃(10-11)", "rev-vdW-DF2": 1.39, "r²SCAN+rVV10": 1.52, "optB88-vdW": 1.33, "RPBE": 1.31}, {"member": "Ru(0001)", "rev-vdW-DF2": 0.32, "r²SCAN+rVV10": 0.28, "optB88-vdW": 0.48, "RPBE": 0.47}, {"member": "TiN(100)", "rev-vdW-DF2": 1.41, "r²SCAN+rVV10": 1.42, "optB88-vdW": 1.47, "RPBE": 1.41}, {"member": "hexagonal MoSi₂(10-11)", "rev-vdW-DF2": 0.82, "r²SCAN+rVV10": 0.78, "optB88-vdW": 0.96, "RPBE": 0.91}, {"member": "tetragonal MoSi₂(112)", "note": "The top moves distant atoms of the slab by up to 0.52 Å, so its energy may include a change of the face itself.", "rev-vdW-DF2": 1.5, "r²SCAN+rVV10": 1.52, "optB88-vdW": 1.57, "RPBE": 1.63}, {"member": "θ-CuAl₂(001)", "rev-vdW-DF2": 1.33, "r²SCAN+rVV10": 1.37, "optB88-vdW": 1.31, "RPBE": 1.28}], "agreement": {"margin": 0.05, "all methods but RPBE": {"on_each_member's_sign": {"agree": 9, "disagree": 0}, "on_each_pair's_order": {"agree": 29, "disagree": 1, "too_close_to_tell": 6}}, "all methods": {"on_each_member's_sign": {"agree": 9, "disagree": 0}, "on_each_pair's_order": {"agree": 29, "disagree": 1, "too_close_to_tell": 6}}, "r²SCAN+rVV10 against rev-vdW-DF2": {"on_each_member's_sign": {"agree": 9, "disagree": 0}, "on_each_pair's_order": {"agree": 31, "disagree": 0, "too_close_to_tell": 5}, "mean_difference": 0.0289, "mean_absolute_difference_as_percent_of_the_mean_size": 4.6, "mean_absolute_difference_in_changes_between_members_as_percent_of_their_mean_size": 11.9}, "optB88-vdW against rev-vdW-DF2": {"on_each_member's_sign": {"agree": 9, "disagree": 0}, "on_each_pair's_order": {"agree": 31, "disagree": 0, "too_close_to_tell": 5}, "mean_difference": 0.0467, "mean_absolute_difference_as_percent_of_the_mean_size": 6.8, "mean_absolute_difference_in_changes_between_members_as_percent_of_their_mean_size": 16.4}, "RPBE against rev-vdW-DF2": {"on_each_member's_sign": {"agree": 9, "disagree": 0}, "on_each_pair's_order": {"agree": 32, "disagree": 0, "too_close_to_tell": 4}, "mean_difference": 0.0578, "mean_absolute_difference_as_percent_of_the_mean_size": 8.6, "mean_absolute_difference_in_changes_between_members_as_percent_of_their_mean_size": 19.4}}}]}